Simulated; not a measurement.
{"formula": "YPtCu4", "space_group": "F-43m", "property": "Bader charges", "method": {"name": "r²SCAN, with Bader's analysis of the density", "program": "our DFT code", "known_error": "In our tests on over 100 crystals, our DFT code's and VASP's mean charges of an element differed by 0.01 e in the median, and by about 0.3 e at most, in perchlorates, where our DFT code's match a calculation with all the electrons."}, "notes": ["A Bader charge is not an oxidation state: in a salt it's usually smaller, and in an alloy it also counts how the atoms share the space.", "Our own script averages the atoms' charges, and gives any maximum of the density on a bond between two like atoms of a non-metal or metalloid to those atoms.", "Electrons between the atoms, as in an electride, count as an atom's unless the density has a maximum there.", "The values leave out spin–orbit coupling."], "structure": {"cell": {"a": 7}, "sites": [["Y", "4a", 0, 0, 0], ["Pt", "4c", 0.25, 0.25, 0.25], ["Cu", "16e", 0.624, 0.624, 0.624]], "relaxed_in": "r²SCAN", "starting_structure": "a calculated one from the Alexandria database"}, "values": {"mean_charges_e": {"Y": 1.72, "Pt": -1.08, "Cu": -0.16}, "mean_basin_volumes_Å3": {"Y": 13.3, "Pt": 21.9, "Cu": 12.6}}, "ground_state": {"method": "r²SCAN", "program": "our DFT code", "energy_above_hull_meV_per_atom": 38, "magnetic_order": "none"}, "run_times": {"this_property": ["Our DFT code, r²SCAN single point with Bader charges (6 atoms, 1,024 k-points): 12 s on 4 vCPUs (AMD EPYC)."]}}